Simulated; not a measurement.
{"formula": "Sr3AsI3", "space_group": "P2_1/m", "property": "relaxed structure and formation energy", "method": {"name": "r²SCAN+rVV10", "program": "our DFT code"}, "notes": ["A learned potential took the relaxation's first steps, and DFT finished it. No distortion of lower symmetry was looked for, except any that an order of spins or orbitals brings, so the crystal may be unstable against one.", "The values with spin–orbit coupling rest on a further run, with no atom moved. All the others leave it out. In our tests on six compounds, our DFT code and VASP differed by 0.01 eV per atom on average in the coupling's effect on the formation energy.", "The hull is built from a list of measured and predicted phases of these elements, in the same method. Most of those were relaxed by a learned potential and then loosely by DFT, which in a few left the potential's cell as it was.", "A label such as Sr1 counts that element's sites, in the structure's order.", "The gap in r²SCAN+rVV10 is typically 20 to 30% too narrow, by our tests."], "values": {"formation_energy_eV_per_atom": -1.82, "energy_above_hull_meV_per_atom": 13, "cohesive_energy_eV_per_atom": 3.71, "band_gap_eV": 1.97, "gap_is_direct": true, "least_direct_gap_eV": 1.97, "density_g_per_cm3": 4.32, "volume_Å3_per_atom": 39.43, "magnetic_order": "none", "formation_energy_with_spin_orbit_eV_per_atom": -1.808, "band_gap_with_spin_orbit_eV": 1.94, "least_direct_gap_with_spin_orbit_eV": 1.94, "dimensions_of_bonding": 3, "is_polar": false, "nearest_neighbours_Å": {"Sr–As": 3.05, "Sr–I": 3.26}, "neighbours": {"Sr1": "3 As at 3.11 Å and 3 I (1 at 3.43 and 2 at 3.48 Å) [SrAs₃I₃ octahedron, angles 82 to 96°]", "Sr2": "1 As at 3.05 Å and 5 I (2 at 3.26, 2 at 3.35 and 1 at 3.39 Å) [SrAsI₅ octahedron, angles 84 to 94°]", "Sr3": "2 As at 3.07 Å and 4 I (1 at 3.27, 1 at 3.39 and 2 at 3.45 Å) [SrAs₂I₄ octahedron, angles 84 to 98°]", "As": "6 Sr (1 at 3.05, 2 at 3.07 and 3 at 3.11 Å)", "I1": "4 Sr (2 at 3.35, 1 at 3.39 and 1 at 3.43 Å)", "I2": "3 Sr (2 at 3.26 and 1 at 3.27 Å)", "I3": "5 Sr (1 at 3.39, 2 at 3.45 and 2 at 3.48 Å)"}, "lowest_mixture_of_other_formulas": [{"formula": "Sr4AsI5", "space_group": "C2/m", "share_of_atoms": 0.714, "formation_energy_eV_per_atom": -1.855, "structure_is_from": "Alexandria"}, {"formula": "Sr2AsI", "space_group": "R-3m", "share_of_atoms": 0.286, "formation_energy_eV_per_atom": -1.707, "structure_is_by_analogy": true}], "energy_above_that_mixture_meV_per_atom": -7}, "structure": {"cell": {"a": 9.245, "b": 4.618, "c": 12.942, "beta": 92.39}, "sites": [["Sr", "2e", 0.0939, 0.25, 0.3881], ["Sr", "2e", 0.1388, 0.25, 0.8639], ["Sr", "2e", 0.651, 0.25, 0.3674], ["As", "2e", 0.1305, 0.25, 0.628], ["I", "2e", 0.1219, 0.25, 0.1249], ["I", "2e", 0.6126, 0.25, 0.1147], ["I", "2e", 0.6256, 0.25, 0.628]], "relaxed_in": "r²SCAN+rVV10", "before_relaxation": {"source": "a calculated one from the Alexandria database", "space_group": "P2_1/m", "cell": {"a": 9.487, "b": 4.654, "c": 13.16, "beta": 92.03}, "sites": [["Sr", "2e", 0.0938, 0.25, 0.389], ["Sr", "2e", 0.1357, 0.25, 0.8613], ["Sr", "2e", 0.6551, 0.25, 0.3683], ["As", "2e", 0.1284, 0.25, 0.6271], ["I", "2e", 0.117, 0.25, 0.1246], ["I", "2e", 0.6212, 0.25, 0.1182], ["I", "2e", 0.6236, 0.25, 0.6248]]}}, "notes_on_the_results": {"notes": ["Through its 3 As and 3 I, Sr1 shares edges with 10 Sr, and corners with 6 Sr (Sr–As/I–Sr 175 to 178°). Through its 1 As and 5 I, Sr2 shares edges with 8 Sr, and corners with 2 Sr (Sr–As/I–Sr 175 to 178°). Through its 2 As and 4 I, Sr3 shares edges with 10 Sr, and corners with 4 Sr (Sr–As/I–Sr 177 to 178°).", "The formation energy is relative to fcc Sr (ferromagnetic in r²SCAN+rVV10, unlike the real metal; the moments lower that metal by about 8 meV per Sr atom), grey As and solid I₂.", "The crystal lies 13 meV per atom above another structure of this formula, one built by analogy with a form of Ca₃PI₃, in space group I4_132. That structure has a formation energy of −1.833 eV per atom and 38.9 Å³ per atom, and is listed with 28 atoms in its primitive cell. On its own mesh of k-points, that structure's gap is 2.1 eV in r²SCAN+rVV10.", "The relaxed crystal is itself among the listed phases, one from Alexandria.", "No moments survive from a start with parallel spins.", "The band gap is direct, at Γ."], "on_the_method": {"known_error": "On compounds with a large volume per atom in our tests, it missed measured formation enthalpies by 0.06 eV per atom and volumes by 1.7% on average. Its competing phases and elements may have used any of our builds. Put on one zero, their energies agreed within 0.13 meV per atom in nine of ten, but about one magnetic run in fifty ended in another state."}}, "run_times": {"relaxation_and_ground_state": ["The learned potential PET-MAD, first guess at the structure, which DFT may not use (14 atoms): 11 s on 4 vCPUs (Intel Xeon).", "Our DFT code, r²SCAN+rVV10 single point, 2 runs (14 atoms, 16 k-points): 31 s and 44 s (spin-polarised) on 4 vCPUs (Intel Xeon).", "Our DFT code, r²SCAN+rVV10 relaxation, 2 runs (14 atoms): 13 s (16 k-points, 6 steps) and 18 s (72 k-points, 2 steps) on 16 vCPUs (Intel Xeon).", "Our DFT code, r²SCAN+rVV10 single point with band energies (14 atoms, 16 k-points, bands at 72 k-points): 21 s on 16 vCPUs (Intel Xeon).", "Our DFT code, r²SCAN+rVV10 single point with band energies (14 atoms, 16 k-points, bands at 5 k-points): 23 s on 4 vCPUs (Intel Xeon).", "Our DFT code, r²SCAN+rVV10+SOC single point with band energies (14 atoms, 16 k-points, bands at 9 k-points): 29 s on 16 vCPUs (Intel Xeon).", "Together these used 29 vCPU-minutes."]}}